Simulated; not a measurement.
{"formula": "CaRhF6", "space_group": "P312", "property": "effective masses", "method": {"name": "r²SCAN without spin–orbit coupling or phonons, as the bare bands' conductivity masses, averaged over each edge's carriers at 300 K", "program": "The DFT code and BoltzTraP2 26.3.1"}, "notes": ["A carrier's mass is the harmonic mean over directions.", "The distance to the next band is the least at one k-point, among the states within 0.1 eV of the edge.", "The moments are held in their order, which a real crystal may have lost at 300 K. Another order, even of nearly the same energy, can halve or double a heavy mass.", "Values are capped at 50 mₑ. A heavier mass is only rough, and the interpolation's noise can make it far too light.", "The remaining notes are on the crystal's structure and ground state.", "r²SCAN can choose the wrong magnetic order, or give one to a crystal that really has none."], "caution": "Some of these results are doubtful; see the notes after them.", "structure": {"cell": {"a": 5.153, "c": 4.983}, "sites": [["Ca", "1a", 0, 0, 0], ["Rh", "1d", "1/3", "2/3", 0.5], ["F", "6l", 0.0335, 0.3677, 0.2725]], "relaxed_in": "r²SCAN", "starting_structure": "a calculated one from the Alexandria database"}, "values": {"electron_mass_mₑ": 31, "electron_masses_by_direction_mₑ": {"in the ab plane": 21, "along c": "over 50"}, "electron_density_of_states_mass_mₑ": 14, "effective_density_of_conduction_states_at_300_K_per_cm3": 1.3e+21, "distance_to_the_next_conduction_band_of_its_spin_eV": 2.23, "hole_mass_mₑ": 25, "hole_masses_by_direction_mₑ": {"in the ab plane": 17, "along c": "over 50"}, "hole_density_of_states_mass_mₑ": 20, "effective_density_of_valence_states_at_300_K_per_cm3": 2.3e+21, "distance_to_the_next_valence_band_of_its_spin_eV": 0.0}, "ground_state": {"method": "r²SCAN", "program": "dft", "energy_above_hull_meV_per_atom": 0, "magnetic_order": "antiferromagnetic"}, "notes_on_the_results": {"notes": ["Electrons: 20.6 mₑ in the ab plane and 5700 along c, with a harmonic mean of 30.9. Their density-of-states mass, with all bands and valleys, is 13.6 mₑ. At the edge's own wavevector, the next band of its spin lies 2.41 eV higher. Among the states within 0.1 eV of the edge, that vertical distance falls to about 2.23 eV.", "Holes: 17.4 mₑ in the ab plane and 150 along c, with a harmonic mean of 24.7. Their density-of-states mass, with all bands and valleys, is 20.1 mₑ. At the edge's own wavevector, the next band of its spin lies 0.18 eV lower. Among the states within 0.1 eV of the edge, that vertical distance falls to zero.", "The gap of these bands, 0.45 eV, is well under HSE06's, 2.31, so their edges may be other states than the real ones, or have other shapes.", "The magnetic cell is twice as large as the crystal's primitive cell. That folds the bands, so the next band can be the same one, brought from another wavevector.", "The remaining notes are on the crystal's structure and ground state.", "Without a U, the gap in r²SCAN of a compound with moments on an open d shell can be several times too narrow.", "The ground state leaves out spin–orbit coupling, which is strong on Rh, and can change or remove the moments, and with them the order and any gap."], "on_the_method": {"known_error": "We have no test on magnets or on bands as narrow as its electrons' and holes', whose masses depend strongly on the functional, and whose real carriers often hop as small polarons."}}, "run_times": {"this_property": ["r²SCAN single point with band energies, 4 runs (16 atoms, 196 k-points, spin-polarised): from 17 s (bands at 40 k-points) to 70 s (bands at 320 k-points) on 16 vCPUs (AMD EPYC), summing to 2.8 min.", "BoltzTraP2, band interpolation and Boltzmann transport (16 atoms, 10 bands, 40 irreducible k-points): 7 s on 4 vCPUs (Intel Xeon).", "Together these used 46 vCPU-minutes."]}}